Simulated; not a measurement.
{"formula": "Au3SiBi", "space_group": "Imma", "property": "Mössbauer parameters", "of": {"nucleus": "197Au"}, "method": {"name": "r²SCAN", "program": "dft", "known_error": "Those of linear gold(I) were 11 to 38% too small, and those of square-planar gold(III) up to 1.9 mm/s off, most of all where the measured one is near zero."}, "notes": ["Spin–orbit coupling is left out, which can move the gradients at and beside Au and Bi. In our tests it moved some heavy elements' by next to nothing, and Bi's in Bi₂Se₃ by over half.", "The line was fitted to shifts from −1.47 to +2.45 mm/s, so one outside that range may be further off."], "structure": {"cell": {"a": 4.279, "b": 4.375, "c": 22.465}, "sites": [["Au", "4e", 0, 0.25, 0.0431], ["Au", "4e", 0, 0.25, 0.2957], ["Au", "4e", 0, 0.25, 0.7999], ["Si", "4e", 0, 0.25, 0.1499], ["Bi", "4e", 0, 0.25, 0.558]], "relaxed_in": "r²SCAN", "starting_structure": "a calculated one from the Alexandria database"}, "values": {"sites": {"Au1": {"isomer_shift_mm_per_s": null, "quadrupole_splitting_mm_per_s": -1.72, "Vzz_1e21_V_per_m2": -16.0, "asymmetry": 0.3, "Vzz_axis": "along c (towards a neighbouring Si)"}, "Au2": {"isomer_shift_mm_per_s": null, "quadrupole_splitting_mm_per_s": -1.6, "Vzz_1e21_V_per_m2": -15.0, "asymmetry": 0.21, "Vzz_axis": "along a"}, "Au3": {"isomer_shift_mm_per_s": null, "quadrupole_splitting_mm_per_s": -1.69, "Vzz_1e21_V_per_m2": -14.6, "asymmetry": 0.76, "Vzz_axis": "along b"}}}, "ground_state": {"method": "r²SCAN", "program": "dft", "energy_above_hull_meV_per_atom": 43, "magnetic_order": "none"}, "notes_on_the_results": {"notes": ["The parameters are for atoms at rest. Velocities are for the γ ray of 77.3 keV. The splitting has the sign of eQVzz, for the ground level's tabulated quadrupole moment Q of +547 mb (Stone, IAEA, INDC(NDS)-0833, 2021). A site's number counts its element's sites in the structure's order.", "At Au1 the isomer shift comes out as +2.92 mm/s.", "At Au2 the isomer shift comes out as +2.62 mm/s.", "At Au3 the isomer shift comes out as +2.56 mm/s.", "By Löwdin's projections in the DFT code, Au1's d orbitals hold 9.63 electrons, and dxy + dx²−y² − (dxz + dyz)/2 − dz² is +0.07, with z along the axis of Vzz; Au2's d orbitals hold 9.66 electrons, and dxy + dx²−y² − (dxz + dyz)/2 − dz² is +0.09, with z along the axis of Vzz; Au3's d orbitals hold 9.68 electrons, and dxy + dx²−y² − (dxz + dyz)/2 − dz² is +0.12, with z along the axis of Vzz. These counts move charge from anions to cations, so they compare only between sites with like neighbours, and to about 0.03 electron. A positive imbalance makes Vzz more positive, but uneven p orbitals, which aren't counted, often outweigh it.", "The isomer shift is against a source in Pt, from the density at the nucleus by a straight line that is fitted to the measured shifts of 12 sites. It misses those by nearly a fifth of their range, so the shift isn't given as a value.", "The remaining notes are on the crystal's structure and ground state.", "The crystal's relaxation began in space group C2/m with 10 atoms in the primitive cell, and ended within 0.03 Å of the higher symmetry of space group Imma."]}, "run_times": {"this_property": ["r²SCAN single point with electric field gradients (10 atoms, 1,920 k-points): 79 s on 16 vCPUs (Intel Xeon).", "r²SCAN single point with electric field gradients on a coarser k-mesh as a check (10 atoms, 880 k-points): 2.7 min on 4 vCPUs (Intel Xeon).", "r²SCAN single point (10 atoms, 480 k-points): 18 s on 16 vCPUs (AMD EPYC).", "Together these used 37 vCPU-minutes."]}}